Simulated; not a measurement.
{"material": "amorphous Al₉₅Hf₅ oxide", "family": "amorphous high-κ oxides", "design": {"base": "Al", "second": "Hf", "second_percent": 5, "third": null, "third_percent": 0, "fourth": null, "fourth_percent": 0, "nitrogen": 0}, "nominal_atomic_percent": {"Al": 37.62, "Hf": 1.98, "O": 60.4}, "method": "One cell of this glass, which learned potentials quenched from the melt and DFT then relaxed. One cell's values scatter about the glass's. Springs kept the hot anions from pairing. So fast a quench leaves more disorder than a real glass has, and the composition may really crystallise or unmix. VASP then calculated the cells in r²SCAN+rVV10 at one k-point, without spin. A cell counts as relaxed if no force is over 0.15 eV/Å. A learned potential proposes how the ions follow a strain or a field, and directions in which it slides are pinned. That can leave one cell's modulus a fifth too high. The moduli are Voigt's averages, an upper bound. Neighbours are counted within 1.32 times the cation's usual distance to its three nearest anions, and their means are over the cations. The mean bond length averages each kind of bond's median. The formation energy is from the elements' crystals and molecules, whose runs had their own cutoff and k-meshes, with no correction. The electrons' responses are plain r²SCAN's. The spectrum is of independent electrons on a finer mesh, with the empty bands raised by HSE06's shift. Tauc's line is fitted where α is 30,000 to 200,000 per cm, and no gap is given where it ends well below the cells' lowest transitions. The index is at 633 nm, from ε∞ in a finite field, with that spectrum's dispersion.", "check_against_measurements": {"summary": "Against measurements on dense films and bulk glasses of oxides and oxynitrides, this method's mean error, and its root-mean-square error in a change, were: density 1% low and 5% (45 cases); Young's modulus 18% low and 21% (29 cases); index 1% high and 3% (34 cases); dielectric constant κ 3% low and 37% (76 cases); Tauc gap 13% low and 23% (31 cases, and 1 with no value). Over amorphous materials of all sorts, they were 1% high and 2% for 50 bond lengths, and 1% high and 13% for 53 coordination numbers. No formation energy or thermal conductivity was compared.", "properties": {"density": {"bar": "met", "least_change_taken_as_resolved": "12%"}, "Young's modulus": {"bar": "missed, with an error in a change of 21% (23% among films), against a bar of 11% and 64% for predicting no change", "least_change_taken_as_resolved": "26%"}, "refractive index": {"bar": "missed, with an error in a change of 4.1% among films, against a bar of 3.5% and 19% for predicting no change", "least_change_taken_as_resolved": "7%"}, "dielectric constant κ": {"bar": "missed, with an error in a change of 37% (45% among films), against a bar of 15% and 90% for predicting no change", "least_change_taken_as_resolved": "57%"}, "Tauc gap": {"bar": "missed, with an error in a change of 23%, against a bar of 9% and 39% for predicting no change", "least_change_taken_as_resolved": "26%"}, "mean bond length": {"bar": "missed, with an error in a change of 2.7% among films, against a bar of 2% and 22% for predicting no change", "least_change_taken_as_resolved": "4%"}, "mean coordination number": {"bar": "missed, with an error in a change of 13% (15% among films), against a bar of 10% and 69% for predicting no change", "least_change_taken_as_resolved": "17%"}}}, "atoms_in_the_cell": {"Al": 38, "Hf": 2, "O": 61}, "density_g_per_cm3": 3.603, "youngs_modulus_gpa": 172.558, "mean_coordination": 4.625, "mean_bond_length_angstrom": 1.83, "formation_energy_ev_per_atom": -3.239, "static_dielectric_constant": 7.911, "refractive_index": 1.703, "tauc_gap_ev": 5.73, "bulk_modulus_gpa": 127.852, "shear_modulus_gpa": 67.667, "electronic_dielectric_constant": 2.855, "hse06_gap_between_levels_at_gamma_ev": 5.388, "failures": [], "structure_from_the_learned_potential": {"cubic_cell_side_angstrom": 10.284, "positions_angstrom": {"Al": [[4.986, 6.153, 1.671], [10.145, 0.416, 5.429], [0.988, 2.919, 7.48], [3.041, 0.128, 6.221], [4.413, 5.264, 4.581], [2.424, 7.144, 2.668], [8.999, 8.912, 0.144], [7.673, 6.08, 0.064], [0.035, 5.633, 8.931], [1.677, 4.057, 3.36], [10.067, 7.725, 4.439], [10.23, 5.105, 5.832], [8.982, 3.092, 4.001], [2.246, 9.645, 3.762], [8.233, 2.003, 6.799], [9.993, 0.765, 2.241], [5.777, 1.159, 2.352], [0.049, 6.368, 1.632], [8.375, 9.269, 7.335], [7.664, 5.872, 3.271], [3.899, 0.681, 9.385], [9.957, 1.205, 9.637], [7.462, 9.749, 4.685], [4.398, 2.529, 4.178], [4.995, 9.339, 3.628], [8.065, 6.254, 7.127], [4.114, 9.028, 0.954], [0.888, 3.452, 0.452], [3.659, 7.641, 7.025], [6.846, 4.233, 5.85], [6.05, 8.478, 8.852], [2.514, 6.611, 9.952], [6.618, 3.68, 1.776], [0.932, 8.761, 8.131], [5.999, 7.246, 5.796], [5.225, 5.768, 8.441], [3.855, 3.865, 0.014], [2.664, 1.336, 1.602]], "Hf": [[4.286, 2.669, 7.211], [6.868, 2.623, 9.356]], "O": [[7.762, 7.833, 6.504], [10.054, 1.907, 6.569], [2.38, 4.788, 10.131], [7.772, 9.016, 9.001], [0.256, 3.933, 4.507], [1.058, 7.087, 8.818], [8.641, 6.046, 8.71], [2.892, 10.218, 0.426], [4.002, 7.195, 0.645], [7.076, 3.251, 7.433], [4.911, 4.089, 8.846], [8.468, 5.135, 5.861], [6.335, 5.762, 7.039], [1.514, 7.288, 1.063], [9.967, 2.015, 0.937], [1.791, 3.007, 1.938], [6.369, 5.685, 4.513], [1.579, 0.308, 5.188], [3.998, 6.243, 3.113], [3.523, 2.187, 0.156], [1.32, 5.642, 2.782], [0.244, 4.552, 7.515], [0.854, 2.466, 9.171], [4.851, 9.413, 9.605], [4.962, 4.468, 1.214], [3.422, 8.726, 2.63], [5.506, 9.693, 1.864], [7.367, 4.308, 0.153], [8.998, 7.214, 0.621], [6.59, 2.003, 1.0], [7.8, 2.81, 5.224], [5.365, 1.531, 8.651], [8.122, 4.165, 2.829], [8.474, 1.551, 8.715], [7.77, 0.302, 6.313], [9.545, 1.438, 3.82], [4.212, 6.613, 5.714], [4.132, 1.502, 5.599], [2.451, 8.863, 7.236], [1.337, 8.111, 3.761], [9.218, 6.706, 3.219], [3.939, 1.296, 2.864], [3.235, 3.925, 4.108], [0.174, 6.796, 5.861], [0.089, 9.718, 9.497], [1.41, 0.38, 2.516], [3.741, 9.378, 4.924], [6.237, 6.798, 9.489], [9.2, 9.3, 4.538], [10.07, 9.461, 6.986], [6.29, 0.468, 3.909], [5.098, 3.844, 5.638], [6.306, 8.36, 4.439], [5.347, 8.278, 7.221], [3.075, 0.963, 7.822], [2.549, 3.447, 7.017], [8.906, 9.939, 1.491], [5.796, 2.917, 3.163], [3.635, 6.548, 8.424], [10.216, 4.97, 0.342], [6.753, 6.278, 1.799]]}}, "structure_relaxed_by_dft": {"cubic_cell_side_angstrom": 10.282, "positions_angstrom": {"Al": [[4.99, 6.163, 1.673], [10.146, 0.42, 5.427], [0.992, 2.913, 7.475], [3.043, 0.129, 6.222], [4.411, 5.257, 4.577], [2.426, 7.139, 2.661], [8.996, 8.909, 0.146], [7.671, 6.083, 0.064], [0.034, 5.626, 8.926], [1.674, 4.057, 3.358], [10.069, 7.725, 4.438], [10.23, 5.1, 5.832], [8.979, 3.089, 3.996], [2.252, 9.641, 3.76], [8.226, 2.005, 6.801], [9.989, 0.759, 2.243], [5.775, 1.161, 2.353], [0.05, 6.368, 1.626], [8.373, 9.272, 7.331], [7.665, 5.875, 3.272], [3.896, 0.686, 9.388], [9.955, 1.206, 9.639], [7.461, 9.742, 4.683], [4.4, 2.529, 4.184], [4.993, 9.332, 3.623], [8.064, 6.256, 7.124], [4.106, 9.023, 0.947], [0.893, 3.45, 0.447], [3.65, 7.638, 7.018], [6.848, 4.232, 5.849], [6.047, 8.479, 8.85], [2.511, 6.608, 9.942], [6.62, 3.682, 1.772], [0.929, 8.759, 8.131], [5.991, 7.24, 5.792], [5.227, 5.77, 8.436], [3.859, 3.866, 0.021], [2.659, 1.34, 1.607]], "Hf": [[4.292, 2.669, 7.213], [6.87, 2.626, 9.357]], "O": [[7.76, 7.836, 6.497], [10.052, 1.907, 6.567], [2.38, 4.782, 10.128], [7.77, 9.014, 8.997], [0.254, 3.931, 4.503], [1.052, 7.082, 8.81], [8.635, 6.039, 8.709], [2.885, 10.221, 0.43], [3.996, 7.192, 0.647], [7.066, 3.254, 7.432], [4.917, 4.091, 8.852], [8.468, 5.137, 5.858], [6.334, 5.763, 7.035], [1.515, 7.289, 1.056], [9.972, 2.011, 0.943], [1.791, 3.007, 1.937], [6.365, 5.68, 4.511], [1.583, 0.304, 5.184], [3.998, 6.244, 3.114], [3.533, 2.189, 0.169], [1.323, 5.641, 2.775], [0.238, 4.543, 7.515], [0.857, 2.465, 9.167], [4.843, 9.414, 9.599], [4.97, 4.477, 1.215], [3.423, 8.722, 2.628], [5.499, 9.693, 1.86], [7.373, 4.31, 0.154], [8.995, 7.213, 0.622], [6.59, 2.0, 1.001], [7.801, 2.812, 5.223], [5.361, 1.533, 8.654], [8.119, 4.165, 2.827], [8.476, 1.554, 8.708], [7.76, 0.303, 6.309], [9.547, 1.436, 3.822], [4.206, 6.598, 5.718], [4.132, 1.499, 5.599], [2.455, 8.87, 7.246], [1.343, 8.106, 3.761], [9.219, 6.704, 3.218], [3.935, 1.289, 2.872], [3.232, 3.922, 4.108], [0.181, 6.792, 5.858], [0.087, 9.716, 9.496], [1.407, 0.376, 2.518], [3.741, 9.369, 4.927], [6.237, 6.801, 9.487], [9.2, 9.298, 4.539], [10.069, 9.462, 6.983], [6.294, 0.465, 3.905], [5.1, 3.837, 5.633], [6.303, 8.353, 4.436], [5.341, 8.267, 7.221], [3.07, 0.974, 7.82], [2.553, 3.46, 7.02], [8.897, 9.935, 1.493], [5.788, 2.917, 3.156], [3.636, 6.552, 8.426], [10.212, 4.966, 0.342], [6.756, 6.283, 1.799]]}}, "run_times": ["melt and quench on the learned potential PET-MAD-S 1.6 (with VASP's single points, to correct its pressure), 6 runs (101 atoms): 2,754 to 8,887 s each on 4 vCPUs (AMD EPYC, Intel Xeon).", "r²SCAN+rVV10 relaxation in VASP, 6 runs (101 atoms): 248 to 354 s each on 16 vCPUs (AMD EPYC, Intel Xeon).", "r²SCAN response to a field in VASP, 4 runs (101 atoms): 515 to 737 s each on 16 vCPUs (AMD EPYC, Intel Xeon).", "r²SCAN+rVV10 force constants in VASP, 4 runs (101 atoms): 408 to 792 s each on 16 vCPUs (AMD EPYC).", "r²SCAN+rVV10 elastic constants in VASP, 6 runs (101 atoms): 553 to 1,425 s each on 16 vCPUs (AMD EPYC, Intel Xeon).", "HSE06 levels in VASP, 4 runs (101 atoms): 92 to 135 s each on 16 vCPUs (AMD EPYC).", "r²SCAN optical spectrum in VASP, 4 runs (101 atoms): 349 to 609 s each on 16 vCPUs (AMD EPYC, Intel Xeon)."]}